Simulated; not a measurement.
{"property": "migration barrier of a dopant or an impurity", "host": "NiSi", "host_structure": "orthorhombic", "guest": "Mg", "defect": "Mg on a site of Ni, paired with a vacancy of Ni", "definition": "The highest point of the lowest path that was found on which the guest can travel without end in at least one direction, counted from the defect's lowest form (a form is a relaxed local minimum). As for diffusion in equilibrium, the path needn't pass through that form, though a guest that starts there has to get out of it first. In r²SCAN that form isn't the plain pair here, but the same atoms rearranged: Mg 0.6 Å from a site of Si, with a site of Ni empty 2.3 Å from its own, and a host atom on another element's site. Only paths on which the vacancy stays within 4.3 Å of the guest's site count, so the path has any way that the vacancy needs round the guest as well as their exchange. At most one host atom may be on a site of another element, and it has to stay near the guest. It leaves out the energy to form the vacancy.", "method": "Plane-wave PAW DFT in our DFT code, on the host's r²SCAN lattice, with the supercell fixed and all atoms free. Forms were relaxed from many starts and joined by climbing-image elastic bands, in r²SCAN at 420 eV, in 96 sites with 2×2×2 k-points. In all it took 70 relaxations and 106 bands in r²SCAN. r²SCAN's barrier is from single points on the deciding structures, at 520 eV with 4×4×4 k-points. It has no spin polarisation. There is no zero-point, thermal, spin–orbit or added dispersion term.", "known_errors": "r²SCAN missed 10 measured activation energies of solutes in Cu and Al by 0.23 eV on average (at worst 0.56 too low). No other host was checked. The search can miss a lower form or path. A second one, with other random starts and twice the effort, moved 3 of 97 barriers by over 0.1 eV. VASP, on the same structures, came within 0.02 eV of 18 r²SCAN barriers of closed-shell defects in hosts with a gap, on average, and 0.11 at worst.", "doubts": ["Some of these results are doubtful; see the notes after them."], "migration_barrier_eV": {"r2SCAN": 2.67}, "r2SCAN_barrier_is_for_travel": "along [0 1 0]", "directions": {"about": "These are r²SCAN's as relaxed, and those by extent count from form A. Directions and planes are in the conventional cell, and stand for their equivalents, which together may span more dimensions than one path does. All but the lowest had a lighter search, and so are upper bounds.", "r2SCAN_barriers_by_extent_of_travel_eV": {"along [0 1 0]": 2.6, "in all three dimensions": 2.75}, "r2SCAN_top_of_the_lowest_path_over_the_lowest_pair_with_no_antisite_eV": 2.37}, "path": {"about": "Structures and energies here are r²SCAN's as relaxed, before the final single points, and energies count from form A. A letter stands for all of a form's copies by symmetry, and a hop may be taken either way. Up to five of the lowest forms are listed, with those on the path. Other atoms than those named may lie well off their sites.", "forms": {"A": {"r2SCAN_energy_eV": 0.0, "is": "Mg 0.6 Å from a site of Si, with a site of Ni empty 2.3 Å from its own, and a host atom on another element's site. Nearest to the guest are 2 Ni at 2.42 to 2.44 Å, 3 Ni at 2.68 to 2.89 Å and at least 7 Si at 2.69 to 2.99 Å."}, "B": {"r2SCAN_energy_eV": 0.23, "is": "Mg 0.5 Å from a site of Ni, with a site of Ni empty 4.2 Å from its own. Nearest to the guest are 3 Ni at 2.54 to 2.63 Å, 6 Si at 2.57 to 2.85 Å, 1 Ni at 2.93 Å and 1 Si at 3.16 Å."}, "C": {"r2SCAN_energy_eV": 0.26, "is": "Mg on a site of Ni, with a site of Ni empty 3.9 Å from its own. Nearest to the guest are 6 Si at 2.46 to 2.64 Å and 4 Ni at 2.58 to 2.73 Å."}, "D": {"r2SCAN_energy_eV": 0.27, "is": "Mg on a site of Ni, with a site of Ni empty 4.2 Å from its own. Nearest to the guest are 6 Si at 2.47 to 2.66 Å, 4 Ni at 2.61 to 2.81 Å and 1 Ni at 3.04 Å."}, "E": {"r2SCAN_energy_eV": 0.34, "is": "Mg 0.7 Å from a site of Si, with a site of Ni empty 2.3 Å from its own, and a host atom on another element's site. Nearest to the guest are 3 Ni at 2.42 to 2.48 Å, 1 Ni at 2.82 Å and 6 Si at 2.85 to 3.00 Å."}, "F": {"r2SCAN_energy_eV": 0.44, "is": "Mg 0.3 Å from a site of Ni, with a site of Ni empty 2.7 Å from its own. Nearest to the guest are 6 Si at 2.47 to 2.68 Å and 3 Ni at 2.57 to 2.72 Å."}, "G": {"r2SCAN_energy_eV": 1.81, "is": "Mg 0.6 Å from a site of Ni, with a site of Ni empty 4.2 Å from its own. Nearest to the guest are 3 Ni at 2.55 to 2.57 Å, 5 Si at 2.58 to 2.69 Å, 1 Si at 2.92 Å and 2 Ni at 3.09 to 3.16 Å."}, "H": {"r2SCAN_energy_eV": 1.89, "is": "Mg 0.9 Å from a site of Si, with a site of Ni empty 2.3 Å from its own, and a host atom on another element's site. Nearest to the guest are 2 Ni at 2.52 to 2.59 Å, 6 Si at 2.76 to 3.09 Å and 1 Ni at 3.13 Å."}}, "hops": [{"hop": 1, "between": ["B", "G"], "largest_moves": "Ni by 2.2 Å", "r2SCAN_energies_along_it_eV": [0.23, 0.46, 1.44, 2.16, 2.39, 2.31, 2.2, 1.98, 1.87, 1.81]}, {"hop": 2, "between": ["H", "B"], "largest_moves": "Ni by 1.9 Å, Si by 1.4 Å and Mg by 1.1 Å", "r2SCAN_energies_along_it_eV": [1.89, 1.92, 2.04, 2.12, 2.31, 2.5, 2.04, 1.21, 0.48, 0.23]}, {"hop": 3, "between": ["F", "H"], "largest_moves": "Ni by 2.1 Å, Si by 2.1 Å and Mg by 1.3 Å", "r2SCAN_energies_along_it_eV": [0.44, 0.61, 0.73, 1.39, 2.24, 2.6, 2.32, 2.15, 2.07, 1.92, 1.89], "is_the_highest": true}, {"hop": 4, "between": ["F", "F"], "largest_moves": "Mg by 2.1 Å", "r2SCAN_energies_along_it_eV": [0.44, 0.52, 0.78, 0.88, 0.75, 0.53, 0.44]}], "a_sequence_of_hops_that_repeats": [1, 1, 2, 3, 4, 3, 2], "at_the_highest_saddle": "Nearest to the guest are 2 Ni at 2.51 to 2.61 Å, 5 Si at 2.55 to 2.72 Å, 2 Si at 2.97 to 3.10 Å and 1 Ni at 3.07 Å.", "r2SCAN_top_of_the_lowest_path_found_that_passes_through_A_as_relaxed_eV": 2.73}, "r2SCAN_as_relaxed_by_sites_in_the_supercell_eV": {"96": 2.6}, "structures": {"about": "The cells are the host's r²SCAN ones. The atoms are those within 4.5 Å of the guest, in Å from it, as r²SCAN relaxed them. The saddle needn't lie beside the lowest form.", "space_group": "Pnma (62)", "conventional_cell_ang": [[5.101, 0.0, 0.0], [0.0, 3.352, 0.0], [0.0, 0.0, 5.566]], "supercell_ang": [[0.0, 0.0, -11.131], [0.0, -10.057, -5.566], [-10.202, 0.0, -5.566]], "lowest_form": ["Mg 0.00 0.00 0.00", "Ni -1.87 -1.54 -0.07", "Ni 0.88 2.13 -0.80", "Ni -1.77 2.01 -0.04", "Si 1.68 -1.58 1.38", "Si 0.72 0.27 2.62", "Ni -1.72 0.26 2.12", "Si -0.79 -1.44 -2.19", "Si 2.43 0.33 -1.32", "Ni 0.70 0.33 -2.79", "Si -2.67 0.26 -1.23", "Si -0.15 -2.93 0.51", "Si 1.64 2.09 1.38", "Si -0.88 1.99 -2.20", "Ni 3.36 -1.35 -0.05", "Si -0.18 3.63 0.55", "Si -0.92 -1.49 3.38", "Ni 3.22 0.29 2.09", "Ni 3.38 2.00 -0.04", "Ni -1.82 0.27 -3.47", "Si -3.44 -1.38 1.51", "Si -0.93 2.05 3.35", "Si 2.36 -3.03 -1.27", "Ni -1.84 -3.08 2.06", "Si -3.39 1.92 1.49", "Ni 0.71 -3.14 2.79", "Ni 0.72 -3.12 -2.84", "Si -2.75 -3.10 -1.36"], "highest_saddle": ["Mg 0.00 0.00 0.00", "Ni 0.21 -1.84 -1.70", "Si -0.70 1.48 1.95", "Si 2.03 1.58 -0.05", "Ni -2.28 -0.16 1.27", "Si -1.50 0.15 -2.15", "Si -0.72 -1.86 1.81", "Si 1.92 -1.93 -0.11", "Si 1.17 -0.24 2.72", "Ni 2.83 -0.23 1.18", "Si 1.18 -0.15 -2.87", "Ni 0.37 3.07 0.69", "Si -2.93 1.38 -0.34", "Ni 0.29 -3.47 0.53", "Ni -1.30 2.40 -2.40", "Si -3.14 -1.85 -0.05", "Si -1.40 3.45 -0.58", "Ni -2.35 -1.94 -2.29", "Ni 2.75 1.44 -2.26", "Si 3.70 -0.25 -0.99", "Si -1.37 -3.52 -0.99", "Ni 2.78 -1.91 -2.29", "Ni -2.30 3.09 1.35", "Si 1.06 2.92 -2.84", "Ni 0.20 1.42 4.06", "Si -0.62 -2.00 -3.84", "Ni -2.39 1.44 3.39", "Si 1.21 3.13 2.85", "Ni -2.26 -3.60 1.21", "Ni 0.22 -1.94 3.98", "Ni 2.91 3.18 1.28"]}, "notes_on_the_results": {"doubts": ["1 of the search's elastic bands or relaxations gave no result, which could hide a lower path."]}, "warnings_in_any_run_including_those_set_aside": {"cutoff_below_recommended": "The cutoff of 420 eV is below the recommended 500 eV.", "neb_end_point": "The last end point is at least 2.177 eV higher than another geometry on the same side of the energy maximum, so the barrier from this end point is underestimated."}, "run_times": ["a stretch of the search, which is many r²SCAN relaxations and elastic bands, in our DFT code, 9 runs (95 atoms): 3,168 to 6,455 s each on 16 vCPUs (AMD EPYC).", "r²SCAN single point, at the higher cutoff and on the finer mesh, in our DFT code, 10 runs (95 atoms): 173 to 237 s each on 16 vCPUs (AMD EPYC)."]}